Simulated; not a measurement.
{"film": "PtSi", "face": "PtSi(011)", "precursor": "Pt(CH3)2(cod)", "co_reactants": ["SiHCl3", "H2"], "abbreviations": {"cod": "1,5-cyclooctadiene, C8H12"}, "about": "A calculated cycle of thermal atomic layer deposition (ALD), in growth on one face of the film itself, so it says nothing of nucleation on another material. Its values are calculated, and use a measurement only where they say so. The precursor and the process may never have been tried, and volatility wasn't calculated. * marks an adsorbed species, (g) a gas and (s) a solid. Formulas show which atoms are joined, and no multiple bonds.", "caveat": "In rev-vdW-DF2's tests of this slab with Cl, CO and an adatom, a finer k-mesh than the energies' moved an energy of adsorption by up to 0.02 eV (1.4%), and more held layers by 0.11 eV (9.7%), where the percentages are of those energies' mean size.", "series": ["Thermal ALD on PtSi(011) with SiHCl3 and then H2, in which the metal's precursor changes", "Thermal ALD on PtSi(011) from Pt(CH3)2(cod), in which the co-reactant changes", "Thermal ALD from Pt(CH3)2(cod) and SiHCl3 and then H2, in which the film or its face changes"], "conditions": "Pt(CH3)2(cod) at 10 Pa for 2 s, then SiHCl3 at 100 Pa for 10 s, then H2 at 100 Pa for 10 s, each followed by 5 s in vacuum.", "method": {"slab": "The slab was cut from the crystal at rev-vdW-DF2's lattice (a = 5.657, b = 3.626, c = 5.967 Å), and is 8.2 Å thick, with its lowest 50% of atoms held and Si outermost. In rev-vdW-DF2 it had the lowest surface energy of 37 endings of 9 low-index faces that aren't polar, each in its smallest cell, at chemical potentials midway between those of the film's equilibria with its two neighbouring solids.", "dft": "Plane-wave PAW DFT in our DFT code. Each adsorbed fragment and each step was calculated alone on a slab about 11 to 14 Å wide. Learned potentials proposed poses and paths, and rev-vdW-DF2 gave the structures and the adsorbates' harmonic vibrations. r²SCAN+rVV10, optB88-vdW and RPBE are single points on those. optB88-vdW is close kin to rev-vdW-DF2, so their agreement shows little. RPBE has no dispersion, and can leave a molecule unbound on those structures, which acts as a false barrier to its landing, so its kinetics means little for bulky precursors.", "network": "The steps were listed by rule: the loss of each ligand, the scissions of small fragments, chosen transfers of H and of ligands, and the ways to volatile products. A step outside that list may be faster. A metal complex or silane that any of our cycles doses is taken only in the pose in which it lands, even where a step makes it on the face. Some have a form that is lower by 0.2 to about 2 eV, so such a step can be far too slow. A larger ligand breaks down only by the one or two routes that a rough search with the learned potential PET-MAD found easiest, and takes H in one order. That choice matters: for one Ru precursor, adding other cycles' carbon fragments cut the growth 7 to 600 times, and the precursor's own deposition thousands of times.", "rates": "Harmonic transition-state theory, on the adsorbates' own modes less a saddle's lowest, with those under 50 cm⁻¹ raised to that, and ideal gases with their full entropy. There's no tunnelling, and equivalent paths count once. Diffusion and a molecule's landing in its adsorbed state are assumed to have no barrier. An atom joins or leaves a solid, with no barrier, as a bare adatom. On a flat face a lone one usually lies well above the solid, so the last ligand may leave more easily at a real step or island. A metal atom can also do so with one of the face's O, as at a kink, and in a further run with one halogen. Either can give etching, which may or may not be real. Where DFT's layers of a compound film's own elements, or of Al or Zn, gather into islands, atoms also pass straight between those and the solids, which can speed etching as well as growth, though a step's values are a lone adatom's. Other atoms first have to leave theirs.", "simulation": "Our own mean-field rate equations, with 15 sites a nm² and nothing fitted to measurements, ran from the clean face for up to 100 cycles. Residues can go on building up for thousands, so even a growth that isn't marked as still changing may later fall, or stop. By-products never return, one with a metal, Si or B but no C or H leaves no faster than its vapour pressure in that functional allows (where it isn't also a reactant, and the calculated solids and 100 Pa of O2 can make it up; RPBE's is often many powers of ten above the others', and can give false etching), and the face keeps its structure. In a cycle, residues stay on top and block the face, and a solid that their chemical potentials favour is only noted. The precursor was also run by itself, on the steps that all its cycles on this face share, and once more with its metal's carbides, nitrides, oxides and phosphides free to grow and one atomic layer of the film within reach. Any carbon of its own can also become graphite, with no barrier, in a third such run, and in no other. In those three its own O, and its N except on a nitride, are crowded as its other fragments are. No other solid has a surface of its own, so the model can miss the growth of an oxide that ends a real window. The cycles ended sooner only where they repeated exactly, or were very slow to integrate. Any others are marked as still changing if their deposit varied by over 5% plus 0.005 atoms a nm² in the last 30, unless they swing. A swing's mean can depend on the time steps. The metal and each calculated compound of the film's two elements can grow, with no barrier to nucleation or to mixing, though a bare metal atom reaches a compound only through its pure solid, and one atomic layer of the earlier film can react in each cycle, or in the whole of a reactant's run by itself. Many windows rest on that depth. Pt2Si3 is left out, as it's unstable to PtSi and Si at 300 °C in all four functionals. Si or B that nothing takes up stays adsorbed, so its dose limits itself by assumption. Bare foreign adatoms that are under 1e-20 a site name no solid, unless the face also holds islands of them, or bare carbon chains. A gas whose solids weren't calculated is assumed to have another halide's vapour pressure: PtCl2 takes PtI2's. In rev-vdW-DF2 at 300 °C, 37 pairs of one metal's like chlorides, bromides and iodides, of which at least one was under 100 Pa, differed by a mean 0.8 powers of ten (6% of the free energy of vaporisation), and Mo's and Rh's fluorides by up to 4.", "crowding": "A fragment's binding weakens as in DFT's layers of it, or of one with the same two or more atoms other than H, and steeply beyond the densest, which a small cell can make too sharp for a large ligand. Any other, and NH3, is raised by the layer's spreading pressure times its van der Waals footprint, and if it's volatile by at most its binding. Any attraction in DFT's layers is left out, unless single atoms gather into islands. A gas with a calculated vapour pressure counts as volatile above 1e-4 Pa, a sharp switch that can itself start or stop the growth. Only this cycle's own layers lend their curves, so another cycle on this face may crowd the same fragment differently. A molecule that may lie on top of the layer takes almost no room, so one that evaporates slowly can pile up past a layer. A metal complex's saddle is raised as its reactants are, and any other by the mean of its two sides. There are no hydrogen bonds between unlike species, so NH3 and H2O are hindered too much. In 5678 of our rev-vdW-DF2 calculations of a fragment or a saddle in a layer of another, made after this rule was chosen, the mean rise was 0.52 eV, and 0.80 eV by this rule, whose mean error was 0.50 eV (77% of the rises' mean size). 40% of those layers were of O, CO, Cl or F, and 75% on pure metals. A full layer can jam, since a step's products need their whole size in it, which can give a false lack of growth. Growth can be very sensitive to those sizes: making one residue 7% smaller cut one cycle's a hundredfold, and giving fragments that differ only in H their own sizes, in place of one, moved some onsets by over 200 K, in several functionals alike. The model also assumes that H crowds only H, that bare metal atoms crowd only each other, that a co-reactant's own O, N, halogen, Si, B, Al or Zn species crowd only each other (but for O beside a halide or oxide precursor), and that all the rest crowd each other. In DFT's layers those groups do crowd each other. The assumption stands in for a real layer's defects and for reactions on top of it, so the groups' amounts can add up to more than a real face holds. One further run has a single group. Where a layer was calculated in two cells, and its lone fragment binds more strongly in the wider one than in the narrower, that gain is left out, as is any smaller repulsion."}, "checks_against_measurements": ["This model missed our pass mark against published processes (70% of each outcome right, and temperatures within 50 K, better than guessing their median and 75% in order). So did an earlier version, whose cases guided its changes. It ran at its own doses, on flat faces, and is fitted to no case, but wasn't built blind to any. Growth counted, self-limited or not, at any temperature that the paper tried, unless one foreign solid stayed favoured. The figures are rev-vdW-DF2's. Its new cases are too few for a pass. Of 6 processes that grew the metal, it grew it in 3, but all of those are just old cases with one more dose. In 6 that grew an oxide or a nitride, it grew no metal, but nothing else either. For 7 precursors, its temperatures of decomposition were a mean 219 K from the published ones (42% of the absolute temperature; +162 K with its sign), or 120 K (23%; +40 K) if their carbon can become graphite, against 85 K for guessing their median. Many of the published ones are only upper bounds, and one is disputed. On the old cases, which are no test of the changes, it grew the metal in 19 of the 24 that did (RPBE in 4, and rev-vdW-DF2 in 2 if every adsorbate crowds every other), and wrongly in 3 of the 11 that didn't. It was off by 78 K (16%; +58 K) in 18 lowest reported temperatures of growth, against 47 K for guessing, and by 267 K (50%; +255 K) in 8 of decomposition, or 126 K (24%; +37 K) with graphite, against 86 K. Temperatures outside 50 to 650 °C count as those ends, and without graphite 9 of the 15 precursors didn't decompose below 650 °C. Most of the processes that grew the metal burn the ligands of Ru, Rh or Ir, and none confirms the model's growth from a chloride, or of a silicide or an aluminide.", "Against the tabulated enthalpies of 26 whole reactions of 12 precursors (halides, carbonyls and RuO₄), for each molecule of precursor, the mean absolute error was 1.57 eV (47% of the mean size) in rev-vdW-DF2, 1.59 (47%) in r²SCAN+rVV10, 1.94 (57%) in optB88-vdW and 1.76 (52%) in RPBE. Every one was too far uphill in every method, so the methods' spread doesn't show this error. VASP repeated three of them in all but RPBE, and was a further 0.05 to 0.36 eV uphill (2% to 13% of the error). In rev-vdW-DF2, 93 differences between them of over 0.3 eV (5.1 on average) were 15% off, and 95% had the right sign. So rev-vdW-DF2 missed our pass mark (0.5 eV and 15%). For 3 that burn two precursors' ligands, the mean absolute error was 5.53 eV (8.9% of the mean size) in rev-vdW-DF2, 4.46 (7.1%) in r²SCAN+rVV10, 5.67 (9.1%) in optB88-vdW and 4.88 (7.8%) in RPBE. So rev-vdW-DF2 missed our pass mark (the same).", "Against 15 barriers of small molecules on Ru, Rh, Ir and NiAl, derived from measurements (three are those of functionals that match molecular beams, one of them RPBE), the mean absolute error was 0.41 eV (46% of the mean size) in rev-vdW-DF2, 0.50 (55%) in r²SCAN+rVV10, 0.35 (39%) in optB88-vdW and 0.16 (18%) in RPBE. On average rev-vdW-DF2 put the 7 from the gas 0.56 eV (77%) too low, the 5 splittings on the surface 0.29 eV (31%) too low and the 3 recombinations 0.28 eV (22%) too high. In rev-vdW-DF2, 29 differences between them of over 0.2 eV (0.87 on average) were 58% off, and 86% had the right sign. So rev-vdW-DF2 missed our pass mark (0.2 eV and 25%, with differences under 50% off and 85% right in sign). RPBE met it. Trends between faces are barely tested. No measured case had a halogen, a precursor or a large ligand, or was on Mo or a silicide.", "Against 9 binding energies of H, O and small molecules on Ru, Rh and Ir, derived from measurements, the mean absolute error was 0.33 eV (29% of the mean size) in rev-vdW-DF2, 0.49 (43%) in r²SCAN+rVV10, 0.33 (29%) in optB88-vdW and 0.29 (25%) in RPBE. In rev-vdW-DF2, all of them were too strong. RPBE's error is mostly that of NH₃ and two alkanes, which it binds too weakly or not at all. In rev-vdW-DF2, 7 differences between them of over 0.2 eV (0.61 on average) were 25% off, and 100% had the right sign. So rev-vdW-DF2 missed our pass mark (0.2 eV and 25%, with differences under 50% off and 85% right in sign). Trends between faces are barely tested. No measured case had a halogen, a precursor or a large ligand, or was on Mo or a compound."], "this_network": {"fragments": 78, "steps": {"with a saddle": 103, "with no saddle on their lowest proposed path": 3, "with an estimated top": 1, "dropped, since a fragment of theirs falls apart by itself": 1}, "layers": 13}, "how_steps_are_given": "Each functional's list is the reaction energy and the barrier (electronic, in eV), and log10 of the rate constant per second at 200, 300 and 400 °C. All are for the bare face, and count from reactants that lie apart, so crowding changes them. A rate is the constant times each reactant's coverage, and a landing's is for one site at its dose's pressure. The bonds and the prefactor are rev-vdW-DF2's, and the prefactor goes with the electronic barrier at 300 °C. The lists of fastest steps rank only scissions, chosen transfers and desorption, and not additions or most other reverse steps, which may be faster.", "cycle": {"simulation": "rev-vdW-DF2's at 500 °C", "outcome": "self-limited growth, with solid C favoured", "its last cycle's balance for each Pt atom, to two figures, without traces but with side reactions, which an endless supply of gas can make huge": "Pt(CH3)2(cod)(g) + 3.1 SiHCl3(g) → 0.1 Pt6Si5(s) + 0.34 PtSi(s) + 1.5 CH2CHCCH(g) + 2.2 SiCl2(g) + 0.37 C2H4(g) + C2H2(g) + 1.4 H2(g) + 1.3 CH3(g) + 4.9 HCl(g)", "route": "One closed route along that cycle's net flows, for one unit of Pt6Si5. Others run beside it, so its net reaction needn't be the balance. On balance this route takes up no H2.", "net": {"reaction": "6 Pt(CH3)2(cod)(g) + 5 SiHCl3(g) → Pt6Si5(s) + 6 CH2CHCCH(g) + 12 C2H2(g) + 7 H2(g) + 12 CH3(g) + 15 HCl(g)", "electronic energy, and free energy at 200, 300 and 400 °C with each gas at 1 bar, in eV": {"rev-vdW-DF2": [69.3, 32.04, 25.46, 18.86], "r²SCAN+rVV10": [70.68, 33.42, 26.85, 20.24], "optB88-vdW": [68.58, 31.32, 24.74, 18.14], "RPBE": [61.54, 24.27, 17.7, 11.1]}, "agreement": "The functionals agree on the sign at 300 °C, where they differ by up to 9.15 eV, or 39% of its mean size.", "by_other_methods": {"about": "Enthalpy at 298 K, partly from measurement. The gases and the solid's free atoms are in each method, in Gaussians, with rev-vdW-DF2's vibrations. The atoms condense by their elements' measured enthalpies of sublimation (CRC Handbook, 2000), and a compound forms from its elements in rev-vdW-DF2. It has no spin–orbit coupling, whose lowering of a heavy atom would put deposition further downhill. No rate or simulation uses it. Against the tabulated enthalpies of 12 reductions of gaseous halides and oxides by H₂, the mean absolute error was 0.46 eV (20% of the mean size) in ωB97M-V, 0.55 (23%) in ωB97M(2) and 0.35 (15%) in CCSD(T). So ωB97M-V missed our pass mark (0.5 eV and 15%). On the 26 reactions by which the slabs' methods were checked, the mean absolute error was 0.72 eV (21% of the mean size) in ωB97M-V, 0.85 (25%) in ωB97M(2) and 0.32 (9.4%) in CCSD(T). On the 3 that burn ligands, the mean absolute error was 1.68 eV (2.7% of the mean size) in ωB97M-V, 1.68 (2.7%) in ωB97M(2) and 0.32 (2.1%) in CCSD(T) (on the 1 that gave a value). No scored case had Rh or Ir.", "enthalpy_at_25_°C_eV": {"CCSD(T)": 59.9, "ωB97M-V": 60.59, "ωB97M(2)": 62.96}}}, "doses": [{"dose": "Pt(CH3)2(cod)", "sum": "10 PtSi(s) + 6 Pt(CH3)2(cod)(g) → Pt6Si5(s) + 5 Pt2Si(s) + 6 CH2CCHCHCHCHCC* + 18 H2(g) + 12 CH3(g)", "steps": [{"step": "Pt(CH3)2(cod)(g) → Pt(CH3)2(cod)*", "times": "6", "rev-vdW-DF2": [-2.03, 0.0, 3.6, 3.6, 3.6], "r²SCAN+rVV10": [-2.5, 0.0, 3.6, 3.6, 3.6], "optB88-vdW": [-2.13, 0.0, 3.6, 3.6, 3.6], "RPBE": [-0.22, 0.0, -0.1, -0.3, -0.5]}, {"step": "Pt(CH3)2(cod)* → Pt(CH3)(cod)* + CH3*, with no saddle by assumption", "times": "6", "note": "Many starts of Pt(CH3)2(cod)* fell apart as they relaxed on the learned potential PET-MAD, so the simulation lets it split and rejoin with no saddle, beside any path that has one. DFT didn't test that.", "reaction_energy_eV": {"rev-vdW-DF2": -1.43, "r²SCAN+rVV10": -1.63, "optB88-vdW": -1.37, "RPBE": -1.61}}, {"step": "Pt(CH3)(cod)* → Pt(cod)* + CH3*", "times": "6", "rev-vdW-DF2": [-1.39, 0.36, 8.8, 9.4, 9.8], "r²SCAN+rVV10": [-1.54, 0.34, 8.9, 9.5, 9.9], "optB88-vdW": [-1.31, 0.41, 8.2, 9.0, 9.5], "RPBE": [-1.76, 0.41, 8.2, 8.9, 9.4], "bonds_at_the_saddle": "Pt–C 2.40 Å", "log10_prefactor": 12.5}, {"step": "Pt(cod)* → Pt(cyclo[CH2CH2CHCHCH2CHCHCH])* + H*", "times": "6", "rev-vdW-DF2": [-0.63, 1.13, 2.1, 3.9, 5.1], "r²SCAN+rVV10": [-0.8, 1.22, 1.1, 3.0, 4.4], "optB88-vdW": [-0.61, 1.12, 2.2, 3.9, 5.2], "RPBE": [-0.06, 1.61, -3.0, -0.3, 1.6], "bonds_at_the_saddle": "C–H 1.59 Å", "log10_prefactor": 13.8}, {"step": "Pt(cyclo[CH2CH2CHCHCH2CHCHCH])* → Pt* + cyclo[CH2CH2CHCHCH2CHCHCH]*", "times": "6", "note": "Its lowest proposed path only rose, with no saddle, so the barrier is a lower bound for that path.", "rev-vdW-DF2": [0.73, 1.35, 0.6, 2.9, 4.6], "r²SCAN+rVV10": [0.76, 1.38, 0.2, 2.6, 4.3], "optB88-vdW": [0.65, 1.27, 1.4, 3.6, 5.1], "RPBE": [0.81, 1.11, 3.1, 5.0, 6.3], "log10_prefactor": 14.7}, {"step": "cyclo[CH2CH2CHCHCH2CHCHCH]* → cyclo[CH2CHCHCHCH2CHCHCH]* + H*", "times": "6", "rev-vdW-DF2": [-0.27, 0.88, 6.3, 7.7, 8.7], "r²SCAN+rVV10": [-0.4, 0.92, 5.9, 7.4, 8.4], "optB88-vdW": [-0.31, 0.89, 6.2, 7.6, 8.6], "RPBE": [-0.41, 0.8, 7.2, 8.5, 9.4], "bonds_at_the_saddle": "C–H 1.44 Å", "log10_prefactor": 15.5}, {"step": "cyclo[CH2CHCHCHCH2CHCHCH]* → cyclo[CH2CHCHCHCHCHCHCH]* + H*", "times": "6", "rev-vdW-DF2": [0.1, 0.84, 5.3, 6.6, 7.5], "r²SCAN+rVV10": [0.05, 0.85, 5.2, 6.5, 7.4], "optB88-vdW": [0.13, 0.85, 5.2, 6.5, 7.4], "RPBE": [0.16, 0.74, 6.3, 7.4, 8.2], "bonds_at_the_saddle": "C–H 1.49 Å", "log10_prefactor": 14.0}, {"step": "cyclo[CH2CHCHCHCHCHCHCH]* → cyclo[CCH2CHCHCHCHCHCH]* + H*", "times": "6", "rev-vdW-DF2": [-0.25, 1.1, 3.6, 5.4, 6.7], "r²SCAN+rVV10": [-0.38, 1.17, 2.9, 4.8, 6.2], "optB88-vdW": [-0.32, 1.11, 3.5, 5.3, 6.6], "RPBE": [-0.68, 0.7, 7.9, 8.9, 9.7], "bonds_at_the_saddle": "C–H 1.50 Å", "log10_prefactor": 15.1}, {"step": "cyclo[CCH2CHCHCHCHCHCH]* → cyclo[CCH2CCHCHCHCHCH]* + H*", "times": "6", "rev-vdW-DF2": [0.36, 1.55, -1.9, 0.7, 2.6], "r²SCAN+rVV10": [0.29, 1.66, -3.1, -0.3, 1.7], "optB88-vdW": [0.35, 1.61, -2.6, 0.2, 2.1], "RPBE": [0.27, 1.51, -1.5, 1.0, 2.8], "bonds_at_the_saddle": "C–H 1.76 Å", "log10_prefactor": 14.3}, {"step": "cyclo[CCH2CCHCHCHCHCH]* → cyclo[CCCH2CCHCHCHCH]* + H*", "times": "6", "rev-vdW-DF2": [0.42, 1.26, 1.2, 3.3, 4.7], "r²SCAN+rVV10": [0.32, 1.27, 1.0, 3.1, 4.6], "optB88-vdW": [0.46, 1.28, 1.0, 3.1, 4.6], "RPBE": [0.84, 1.5, -1.4, 1.1, 2.9], "bonds_at_the_saddle": "C–H 1.70 Å", "log10_prefactor": 14.3}, {"step": "cyclo[CCCH2CCHCHCHCH]* → CH2CCHCHCHCHCC*", "times": "6", "rev-vdW-DF2": [-0.33, 0.55, 8.6, 9.6, 10.3], "r²SCAN+rVV10": [-0.47, 0.56, 8.5, 9.5, 10.3], "optB88-vdW": [-0.41, 0.45, 9.6, 10.5, 11.1], "RPBE": [-0.84, 0.04, 13.0, 13.1, 13.1], "bonds_at_the_saddle": "C–C 2.19 Å", "log10_prefactor": 14.4}, {"step": "CH3* → CH3(g)", "times": "12", "rev-vdW-DF2": [3.03, 3.03, -14.7, -9.3, -5.6], "r²SCAN+rVV10": [3.08, 3.08, -15.2, -9.8, -6.0], "optB88-vdW": [2.99, 2.99, -14.3, -9.0, -5.3], "RPBE": [2.65, 2.65, -10.7, -6.0, -2.8], "log10_prefactor": 17.3}, {"step": "2 H* → H2*", "times": "18", "rev-vdW-DF2": [1.23, 1.66, -3.5, -0.6, 1.4], "r²SCAN+rVV10": [1.59, 1.9, -6.1, -2.7, -0.3], "optB88-vdW": [1.2, 1.7, -4.0, -1.0, 1.1], "RPBE": [1.2, 1.7, -3.9, -0.9, 1.2], "bonds_at_the_saddle": "H–H 0.98 Å", "log10_prefactor": 14.0}, {"step": "H2* → H2(g)", "times": "18", "rev-vdW-DF2": [0.05, 0.05, 11.8, 11.7, 11.6], "r²SCAN+rVV10": [0.05, 0.05, 11.8, 11.8, 11.7], "optB88-vdW": [0.07, 0.07, 11.6, 11.5, 11.5], "RPBE": [-0.01, 0.0, 12.4, 12.3, 12.1], "log10_prefactor": 12.2}, {"step": "Pt* → Pt(s)", "times": "6", "reaction_energy_eV": {"rev-vdW-DF2": -0.51, "r²SCAN+rVV10": -0.51, "optB88-vdW": -0.49, "RPBE": -0.42}}, {"step": "2 PtSi(s) → Pt2Si(s) + Si*", "times": "5", "reaction_energy_eV": {"rev-vdW-DF2": 0.81, "r²SCAN+rVV10": 0.72, "optB88-vdW": 0.77, "RPBE": 0.7}}, {"step": "6 PtSi(s) → Pt6Si5(s) + Si*", "reaction_energy_eV": {"rev-vdW-DF2": 0.8, "r²SCAN+rVV10": 0.7, "optB88-vdW": 0.73, "RPBE": 0.7}}, {"step": "Pt(s) + Si* → PtSi(s)", "times": "6", "reaction_energy_eV": {"rev-vdW-DF2": -1.54, "r²SCAN+rVV10": -1.6, "optB88-vdW": -1.52, "RPBE": -1.53}}]}, {"dose": "SiHCl3", "sum": "5 Pt2Si(s) + 5 SiHCl3(g) → 10 PtSi(s) + 5/2 H2(g) + 15 Cl*", "steps": [{"step": "SiHCl3(g) → SiHCl3*", "times": "5", "rev-vdW-DF2": [-0.37, 0.0, 4.8, 4.8, 4.6], "r²SCAN+rVV10": [-0.42, 0.0, 4.8, 4.8, 4.8], "optB88-vdW": [-0.49, 0.0, 4.8, 4.8, 4.8], "RPBE": [0.23, 0.23, -1.1, -0.5, 0.1]}, {"step": "SiHCl3* → SiCl3* + H*", "times": "5", "rev-vdW-DF2": [-1.34, 0.31, 9.5, 9.9, 10.2], "r²SCAN+rVV10": [-1.62, 0.29, 9.6, 10.0, 10.3], "optB88-vdW": [-1.28, 0.38, 8.7, 9.2, 9.7], "RPBE": [-1.25, 0.34, 9.1, 9.6, 10.0], "bonds_at_the_saddle": "Si–H 1.63 Å", "log10_prefactor": 12.6}, {"step": "SiCl3* → SiCl2* + Cl*", "times": "5", "rev-vdW-DF2": [-0.36, 0.37, 8.9, 9.5, 10.0], "r²SCAN+rVV10": [-0.33, 0.48, 7.6, 8.5, 9.1], "optB88-vdW": [-0.31, 0.41, 8.4, 9.1, 9.6], "RPBE": [-0.18, 0.7, 5.3, 6.6, 7.5], "bonds_at_the_saddle": "Si–Cl 2.69 Å", "log10_prefactor": 12.8}, {"step": "SiCl2* → SiCl* + Cl*", "times": "5", "rev-vdW-DF2": [-0.47, 0.37, 9.0, 9.7, 10.1], "r²SCAN+rVV10": [-0.6, 0.35, 9.1, 9.8, 10.2], "optB88-vdW": [-0.43, 0.42, 8.5, 9.2, 9.8], "RPBE": [-0.52, 0.47, 7.9, 8.7, 9.3], "bonds_at_the_saddle": "Si–Cl 3.04 Å", "log10_prefactor": 12.9}, {"step": "SiCl* → Cl* + Si*", "times": "5", "rev-vdW-DF2": [-0.25, 0.35, 8.9, 9.5, 10.0], "r²SCAN+rVV10": [-0.47, 0.43, 8.0, 8.8, 9.3], "optB88-vdW": [-0.22, 0.36, 8.8, 9.4, 9.9], "RPBE": [-0.34, 0.45, 7.8, 8.6, 9.2], "bonds_at_the_saddle": "Si–Cl 2.35 Å", "log10_prefactor": 12.6}, {"step": "Pt2Si(s) + Si* → 2 PtSi(s)", "times": "5", "reaction_energy_eV": {"rev-vdW-DF2": -0.81, "r²SCAN+rVV10": -0.72, "optB88-vdW": -0.77, "RPBE": -0.7}}, {"step": "2 H* → H2*", "times": "5/2", "values": "as above"}, {"step": "H2* → H2(g)", "times": "5/2", "values": "as above"}]}, {"dose": "H2", "sum": "6 CH2CCHCHCHCHCC* + 27/2 H2(g) + 15 Cl* → 6 CH2CHCCH(g) + 12 C2H2(g) + 15 HCl(g)", "steps": [{"step": "CH2CCHCHCHCHCC* → CH2CCHCH* + CHCHCC*", "times": "6", "rev-vdW-DF2": [-0.12, 2.01, -8.5, -4.9, -2.4], "r²SCAN+rVV10": [-0.32, 2.06, -9.0, -5.3, -2.7], "optB88-vdW": [-0.15, 2.09, -9.4, -5.6, -2.9], "RPBE": [-0.18, 2.44, -13.1, -8.7, -5.6], "bonds_at_the_saddle": "C–C 2.08 Å", "log10_prefactor": 12.8}, {"step": "CH2CCHCH* → CH2CCHC* + H*", "times": "6", "rev-vdW-DF2": [1.14, 2.3, -10.0, -5.9, -3.1], "r²SCAN+rVV10": [1.11, 2.42, -11.3, -7.0, -4.0], "optB88-vdW": [1.2, 2.39, -11.0, -6.8, -3.8], "RPBE": [1.23, 2.48, -11.9, -7.5, -4.4], "bonds_at_the_saddle": "C–H 1.74 Å", "log10_prefactor": 14.3}, {"step": "CH2CCHC* → CH2C* + CHC*", "times": "6", "rev-vdW-DF2": [0.94, 1.81, -3.8, -0.5, 1.8], "r²SCAN+rVV10": [0.91, 1.85, -4.3, -0.9, 1.4], "optB88-vdW": [0.8, 1.68, -2.4, 0.6, 2.7], "RPBE": [0.66, 1.68, -2.4, 0.6, 2.7], "bonds_at_the_saddle": "C–C 2.40 Å", "log10_prefactor": 15.3}, {"step": "H2(g) → H2*", "times": "27/2", "rev-vdW-DF2": [-0.05, 0.0, 5.8, 5.7, 5.7], "r²SCAN+rVV10": [-0.05, 0.0, 5.8, 5.7, 5.7], "optB88-vdW": [-0.07, 0.0, 5.8, 5.7, 5.7], "RPBE": [0.01, 0.01, 5.8, 5.7, 5.7]}, {"step": "CH2C* → CHC* + H*", "times": "6", "rev-vdW-DF2": [-0.18, 0.81, 6.2, 7.4, 8.3], "r²SCAN+rVV10": [-0.32, 0.79, 6.5, 7.7, 8.5], "optB88-vdW": [-0.2, 0.86, 5.7, 7.1, 8.0], "RPBE": [-0.2, 0.88, 5.5, 6.9, 7.8], "bonds_at_the_saddle": "C–H 1.35 Å", "log10_prefactor": 14.6}, {"step": "H2* → 2 H*", "times": "27/2", "rev-vdW-DF2": [-1.23, 0.43, 6.1, 6.7, 7.1], "r²SCAN+rVV10": [-1.59, 0.31, 7.4, 7.8, 8.0], "optB88-vdW": [-1.2, 0.5, 5.3, 6.1, 6.6], "RPBE": [-1.2, 0.5, 5.4, 6.1, 6.6], "bonds_at_the_saddle": "H–H 0.98 Å", "log10_prefactor": 10.5}, {"step": "CHCHCC* + H* → CH2CHCC*", "times": "6", "rev-vdW-DF2": [0.29, 1.37, -1.0, 1.4, 3.1], "r²SCAN+rVV10": [0.39, 1.54, -2.8, -0.1, 1.9], "optB88-vdW": [0.32, 1.46, -1.9, 0.7, 2.5], "RPBE": [0.53, 1.49, -2.2, 0.4, 2.3], "bonds_at_the_saddle": "C–H 1.56 Å", "log10_prefactor": 13.5}, {"step": "CH2CHCC* + H* → CH2CHCCH*", "times": "6", "rev-vdW-DF2": [-0.69, 1.31, 0.3, 2.7, 4.3], "r²SCAN+rVV10": [-0.58, 1.53, -2.0, 0.8, 2.7], "optB88-vdW": [-0.68, 1.38, -0.4, 2.1, 3.8], "RPBE": [-0.86, 1.32, 0.2, 2.5, 4.2], "bonds_at_the_saddle": "C–H 1.61 Å", "log10_prefactor": 14.2}, {"step": "CH2CHCCH* → CH2CHCCH(g)", "times": "6", "rev-vdW-DF2": [2.86, 2.86, -11.1, -5.9, -2.3], "r²SCAN+rVV10": [3.32, 3.32, -16.0, -9.9, -5.7], "optB88-vdW": [2.84, 2.84, -10.8, -5.7, -2.1], "RPBE": [2.11, 2.11, -3.1, 0.7, 3.3], "log10_prefactor": 19.3}, {"step": "CHC* + H* → C2H2*", "times": "12", "rev-vdW-DF2": [-0.66, 1.56, -2.9, -0.1, 1.8], "r²SCAN+rVV10": [-0.61, 1.77, -5.2, -2.0, 0.2], "optB88-vdW": [-0.59, 1.62, -3.5, -0.7, 1.3], "RPBE": [-0.55, 1.6, -3.3, -0.5, 1.5], "bonds_at_the_saddle": "C–H 1.37 Å", "log10_prefactor": 13.5}, {"step": "C2H2* → C2H2(g)", "times": "12", "rev-vdW-DF2": [2.28, 2.28, -6.7, -2.6, 0.3], "r²SCAN+rVV10": [2.59, 2.59, -10.0, -5.3, -2.1], "optB88-vdW": [2.25, 2.25, -6.4, -2.3, 0.5], "RPBE": [1.87, 1.87, -2.3, 1.0, 3.3], "log10_prefactor": 17.5}, {"step": "Cl* + H* → HCl*", "times": "15", "rev-vdW-DF2": [1.94, 2.08, -8.4, -4.6, -2.0], "r²SCAN+rVV10": [2.29, 2.4, -11.8, -7.4, -4.4], "optB88-vdW": [1.94, 2.12, -8.8, -5.0, -2.3], "RPBE": [1.93, 2.08, -8.4, -4.6, -2.0], "bonds_at_the_saddle": "Cl–H 1.43 Å", "log10_prefactor": 13.7}, {"step": "HCl* → HCl(g)", "times": "15", "rev-vdW-DF2": [0.24, 0.24, 11.8, 12.1, 12.3], "r²SCAN+rVV10": [0.26, 0.26, 11.6, 11.9, 12.1], "optB88-vdW": [0.28, 0.28, 11.3, 11.7, 12.0], "RPBE": [-0.05, 0.0, 13.0, 13.1, 13.1], "log10_prefactor": 14.2}]}]}, "competing_reactions": {"fastest_steps_of_each_reactant_and_ligand": {"Pt(CH3)2(cod)*": [{"step": "Pt(CH3)2(cod)* → Pt(CH3)(cod)* + CH3*, with no saddle by assumption", "values": "as above"}, {"step": "Pt(CH3)2(cod)* → Pt(CH3)(cod)* + CH3*", "note": "Its top is the highest of several saddles.", "rev-vdW-DF2": [-1.43, 0.39, 8.5, 9.2, 9.7], "r²SCAN+rVV10": [-1.63, 0.42, 8.1, 8.9, 9.5], "optB88-vdW": [-1.37, 0.44, 8.0, 8.8, 9.4], "RPBE": [-1.61, 0.42, 8.2, 8.9, 9.5], "bonds_at_the_saddle": "Pt–C 2.29 Å", "log10_prefactor": 12.7}, {"step": "Pt(CH3)2(cod)* → Pt(CH3)2* + cod*", "note": "Its top is the highest of several saddles.", "rev-vdW-DF2": [-0.9, 3.6, 5.5, 6.8], "r²SCAN+rVV10": [-1.0, 1.13, 2.4, 4.5, 6.0], "optB88-vdW": [-0.87, 1.02, 3.4, 5.4, 6.7], "RPBE": [-1.72, 7.3, 8.5, 9.4], "bonds_at_the_saddle": "Pt–C 2.30 Å", "log10_prefactor": 14.4}, {"step": "Pt(CH3)2(cod)* → Pt(CH3)2(cod)(g)", "rev-vdW-DF2": [2.03, 2.03, -2.5, 1.2, 3.7], "r²SCAN+rVV10": [2.5, 2.5, -7.5, -3.0, 0.2], "optB88-vdW": [2.13, 2.13, -3.6, 0.3, 2.9], "RPBE": [0.22, 0.22, 13.0, 13.1, 13.1], "log10_prefactor": 19.0}], "SiHCl3*": [{"step": "SiHCl3* → SiHCl3(g)", "rev-vdW-DF2": [0.37, 0.37, 12.6, 13.0, 13.1], "r²SCAN+rVV10": [0.42, 0.42, 12.1, 12.6, 13.0], "optB88-vdW": [0.49, 0.49, 11.3, 12.0, 12.5], "RPBE": [-0.23, 0.0, 13.0, 13.1, 13.1], "log10_prefactor": 16.3}, {"step": "SiHCl3* → SiCl3* + H*", "values": "as above"}, {"step": "SiHCl3* → SiHCl2* + Cl*", "rev-vdW-DF2": [-1.38, 0.47, 7.3, 8.2, 8.8], "r²SCAN+rVV10": [-1.63, 0.49, 7.1, 8.0, 8.7], "optB88-vdW": [-1.32, 0.49, 7.1, 8.1, 8.7], "RPBE": [-1.29, 0.69, 5.0, 6.3, 7.2], "bonds_at_the_saddle": "Si–Cl 2.13 Å", "log10_prefactor": 12.4}], "H2*": [{"step": "H2* → H2(g)", "values": "as above"}, {"step": "H2* → 2 H*", "values": "as above"}], "CH3*": [{"step": "CH3* → CH2* + H*", "rev-vdW-DF2": [0.87, 1.88, -6.5, -3.2, -0.9], "r²SCAN+rVV10": [0.83, 2.0, -7.8, -4.3, -1.8], "optB88-vdW": [0.9, 1.95, -7.2, -3.8, -1.4], "RPBE": [1.0, 2.07, -8.6, -4.9, -2.3], "bonds_at_the_saddle": "C–H 1.79 Å", "log10_prefactor": 13.3}, {"step": "CH3* → CH3(g)", "values": "as above"}], "cod*": [{"step": "cod* → cyclo[CH2CH2CHCHCH2CHCHCH]* + H*", "rev-vdW-DF2": [-0.43, 1.09, 2.1, 3.9, 5.1], "r²SCAN+rVV10": [-0.61, 1.1, 2.0, 3.8, 5.1], "optB88-vdW": [-0.38, 1.22, 0.8, 2.8, 4.2], "RPBE": [0.26, 1.78, -5.1, -2.1, 0.0], "bonds_at_the_saddle": "C–H 1.44 Å", "log10_prefactor": 13.5}, {"step": "cod* → cod(g)", "rev-vdW-DF2": [1.95, 1.95, -1.8, 1.7, 4.1], "r²SCAN+rVV10": [2.31, 2.31, -5.6, -1.4, 1.4], "optB88-vdW": [1.98, 1.98, -2.1, 1.5, 3.9], "RPBE": [1.0, 1.0, 8.3, 10.0, 11.2], "log10_prefactor": 18.8}]}, "the_precursor_alone": {"about": "One dose and purge of the precursor on the clean face at 400 °C, in rev-vdW-DF2's simulation.", "gases_given_off_less_taken_up_per_nm2": {"H2(g)": 9.1, "CH3(g)": 4.0, "Pt(CH3)2(cod)(g)": -2.8, "C2H4(g)": 0.79, "CH4(g)": 0.012}, "left_on_each_nm2": {"CH2CCHCHCHCHCC*": 2.8}, "one_of_its_routes": "PtSi(s) + Pt(CH3)2(cod)(g) → Pt2Si(s) + CH2CCHCHCHCHCC* + 3 H2(g) + 2 CH3(g)", "steps": [{"step": "Pt(CH3)2(cod)(g) → Pt(CH3)2(cod)*", "values": "as above"}, {"step": "Pt(CH3)2(cod)* → Pt(CH3)(cod)* + CH3*, with no saddle by assumption", "values": "as above"}, {"step": "Pt(CH3)(cod)* → Pt(cod)* + CH3*", "values": "as above"}, {"step": "Pt(cod)* → Pt(cyclo[CH2CH2CHCHCH2CHCHCH])* + H*", "values": "as above"}, {"step": "Pt(cyclo[CH2CH2CHCHCH2CHCHCH])* → Pt* + cyclo[CH2CH2CHCHCH2CHCHCH]*", "values": "as above"}, {"step": "cyclo[CH2CH2CHCHCH2CHCHCH]* → cyclo[CH2CHCHCHCH2CHCHCH]* + H*", "values": "as above"}, {"step": "cyclo[CH2CHCHCHCH2CHCHCH]* → cyclo[CH2CHCHCHCHCHCHCH]* + H*", "values": "as above"}, {"step": "cyclo[CH2CHCHCHCHCHCHCH]* → cyclo[CCH2CHCHCHCHCHCH]* + H*", "values": "as above"}, {"step": "cyclo[CCH2CHCHCHCHCHCH]* → cyclo[CCH2CCHCHCHCHCH]* + H*", "values": "as above"}, {"step": "cyclo[CCH2CCHCHCHCHCH]* → cyclo[CCCH2CCHCHCHCH]* + H*", "values": "as above"}, {"step": "cyclo[CCCH2CCHCHCHCH]* → CH2CCHCHCHCHCC*", "values": "as above"}, {"step": "CH3* → CH3(g)", "times": "2", "values": "as above"}, {"step": "2 H* → H2*", "times": "3", "values": "as above"}, {"step": "H2* → H2(g)", "times": "3", "values": "as above"}, {"step": "Pt* → Pt(s)", "values": "as above"}, {"step": "2 PtSi(s) → Pt2Si(s) + Si*", "values": "as above"}, {"step": "Pt(s) + Si* → PtSi(s)", "values": "as above"}]}, "by_thermodynamics": {"about": "Each reactant's most favourable overall reaction by itself or with the film, whatever its rate, among the calculated solids and this network's gases, by rev-vdW-DF2's free energy at 300 °C.", "Pt(CH3)2(cod)": {"reaction": "PtSi(s) + Pt(CH3)2(cod)(g) → Pt2Si(s) + 11/2 C(s) + 9/2 CH4(g)", "electronic energy, and free energy at 200, 300 and 400 °C with each gas at 1 bar, in eV": {"rev-vdW-DF2": [-5.23, -7.67, -8.12, -8.56], "r²SCAN+rVV10": [-5.54, -7.97, -8.42, -8.86], "optB88-vdW": [-5.32, -7.75, -8.21, -8.64], "RPBE": [-5.04, -7.47, -7.92, -8.36]}, "agreement": "The functionals agree on the sign at 300 °C, where they differ by up to 0.50 eV, or 6% of its mean size."}, "SiHCl3": {"reaction": "SiHCl3(g) → 1/4 Si(s) + 3/4 SiCl4(g) + 1/2 H2(g)", "electronic energy, and free energy at 200, 300 and 400 °C with each gas at 1 bar, in eV": {"rev-vdW-DF2": [-0.01, -0.08, -0.09, -0.1], "r²SCAN+rVV10": [0.0, -0.07, -0.08, -0.09], "optB88-vdW": [0.0, -0.06, -0.07, -0.09], "RPBE": [0.08, 0.01, 0.0, -0.01]}, "agreement": "The functionals disagree on the sign at 300 °C, where they differ by up to 0.09 eV."}, "H2": "none"}, "decomposition_in_the_gas": {"method": "Single points in Gaussian bases in our DFT code, on PBE0-D3(BJ) structures, for the single steps that a search with the learned potential OrbMol-v2 found likeliest. Saddles have transition-state theory's rates, and bonds that break without one a ceiling, from rejoining at every collision. The rates are for 10 Pa of the vapour in 100 Pa of N2, and are forward ones alone, so less is lost where the products rejoin. Surfaces, chains and routes of several steps aren't counted, and can be far faster. Against 5 measured rates of silanes' and aluminium alkyls' eliminations at high pressure, the rates were off by a mean factor of 18.1 in ωB97M-V, 19.8 in PBE0-D3(BJ) and 86.0 in r²SCAN-D4. As free-energy barriers, in ωB97M-V, 8 differences between them of over 0.2 eV (0.68 on average) were 29% off, and 100% had the right sign. So ωB97M-V missed our pass mark (tenfold, with differences under 50% off and 85% right in sign). No transition metal's rate was checked, nor the slowing at low pressure. These rates aren't in the simulation.", "Pt(CH3)2(cod)": {"fastest_at_400_°C": "Pt(CH3)2(cod) → Pt(CH3)2 + cod", "doubts": ["The total lacks Pt(CH3)2(cod) → Pt(cod) + C2H6, which has no rate but may be faster.", "A cyclic diene can pass its hydrogens to the metal and on to another ligand, or lose them as H2, in several steps, which the total lacks."], "log10 of a ceiling on the calculated channels' forward rate per second at 200, 300 and 400 °C": {"ωB97M-V": [-5.3, -0.9, 2.2], "PBE0-D3(BJ)": [-5.6, -1.1, 2.0], "r²SCAN-D4": [-6.0, -1.4, 1.7], "ωB97M(2)": [-8.2, -3.2, 0.2], "CCSD(T)": [-5.4, -0.9, 2.2]}}, "SiHCl3": {"fastest_at_400_°C": "SiHCl3 → SiCl2 + HCl", "log10 of the calculated channels' forward rate per second at 200, 300 and 400 °C": {"ωB97M-V": [-18.0, -12.5, -8.6], "PBE0-D3(BJ)": [-16.2, -11.0, -7.4], "r²SCAN-D4": [-15.6, -10.5, -7.0], "ωB97M(2)": [-18.8, -13.1, -9.2], "CCSD(T)": [-18.4, -12.8, -8.9]}}, "H2": {"fastest_at_400_°C": "H2 → 2 H", "log10 of a ceiling on the calculated channels' forward rate per second at 200, 300 and 400 °C": {"ωB97M-V": [-39.8, -31.6, -25.8], "PBE0-D3(BJ)": [-38.0, -30.1, -24.5], "r²SCAN-D4": [-39.4, -31.3, -25.6], "ωB97M(2)": [-39.8, -31.6, -25.8], "CCSD(T)": [-40.2, -31.9, -26.1]}}}}, "simulated_growth": {"about": "Simulated every 25 °C. Growth is the metal's atoms a nm² in the last cycle, and counts from 0.15. It's unlimited, as in chemical vapour deposition, if it's over 30 or if a dose of the precursor by itself still deposits over a quarter as much after 200 to 1,900 s of it, on the shared steps, which lack any traps or routes that this cycle's add. That deposit may then still be changing, by tenfold or more. What one reactant deposits otherwise is named at about that share, and etching is a net loss of the metal. Such rates assume an endless supply of gas. Self-limited growth needn't be saturated, since the cycle may clear the residues that stop a reactant by itself. A window is where growth is self-limited, the metal's share of the deposit is within 9 at.% of the film's, the precursor doesn't go on depositing with its residues, and no foreign solid is named. One is named only if it's favoured at the end of every dose (in unlimited growth, of the precursor's), among the elements and the incomplete set of compounds, nearly all binary, that were calculated. The face also has to hold over one atom a nm² of each of its foreign elements, even if only in whole ligands, so a solid may be favoured within a window too. Of several, the one that gains most for each of its atoms is named, though another may be more stable. All four functionals put every checked deposition from a halide, a carbonyl or RuO4 too far uphill, by about half of its enthalpy's mean size, so a lack of growth, or etching, may be false even where they agree.", "doubt": "At 575 °C in RPBE the deposit's ratio of Si to Pt is over an eighth off 1, so some or all of it is another silicide or the metal, though it counts as PtSi. Any metal from the precursor by itself grows at this compound face's rates, though it would soon cover the face, so such growth may be false. The precursor's carbon has no sink in the model's main runs, so any that stays shuts the face, and limits the growth by assumption. A lack of deposition by the precursor alone, or a window's upper end, is therefore no sign that it's stable. In the other limit, if its carbon can also become graphite with no barrier, which may be too easy, the precursor alone first goes on depositing at 550 °C in rev-vdW-DF2. Only bare C atoms and chains become graphite, so any other fragments can jam the face, and delay that by over 100 K. ", "rev-vdW-DF2": {"outcomes": {"50 to 200 °C": "no growth of PtSi", "225 to 350 °C": "no growth of PtSi, with solid C favoured", "375 to 450 °C": "no growth of PtSi", "475 °C": "no growth of PtSi, with solid C favoured", "500 °C": "self-limited growth, with solid C favoured", "525 to 550 °C": "self-limited growth, off the film's composition, with solid C favoured", "575 to 650 °C": "self-limited growth, off the film's composition"}, "°C": [100, 150, 200, 250, 300, 350, 400], "Pt in a cycle": [0, 0, 0, 0, 0, 0, 0], "Si in a cycle": [0, 0, 0, 0, 0, 0, 0], "Pt from the precursor alone, with no sink for its carbon": [0.0066, 0, 0, 0.012, 0, 0, 0], "Pt from the precursor alone, if its residues can form solids, and its carbon graphite, with no barrier": [0.0066, 0, 0, 0.012, 0, 0, 0], "still_changing_in_the_last_cycle": "100 and 250 °C", "C left in broken ligands by its first dose": [8.1, 10, 11, 11, 11, 17, 22], "at_400_°C_where_the_cycles_give_no_growth": {"left_on_each_nm2": {"Cl*": 4.8, "CH2CCHCHCHCHCC*": 2.7, "CH2CCHCH*": 0.24, "H*": 0.06}, "most_limiting_step": "CH2CCHCHCHCHCC* → CH2CCHCH* + CHCHCC*, in the dose and purge of SiHCl3. Its barrier on the bare face is 2.01 eV. Made ten times faster both ways, it raises the growth a few cycles later from 0.00088 to 0.0035, the most of 23 tried that pile up no residue. Over the last 20 of 200 more cycles the mean growth is 0.0025 with that haste, and 0.00086 without."}}, "r²SCAN+rVV10": {"outcomes": {"50 to 325 °C": "no growth of PtSi", "350 to 425 °C": "no growth of PtSi, with solid C favoured", "450 to 475 °C": "no growth of PtSi", "500 °C": "no growth of PtSi, with solid C favoured", "525 to 600 °C": "self-limited growth, off the film's composition, with solid C favoured", "625 to 650 °C": "self-limited growth, off the film's composition"}, "°C": [100, 150, 200, 250, 300, 350, 400], "Pt in a cycle": [0.0052, 0, 0.0087, 0, 0, 0, 0], "Si in a cycle": [0.0052, 0, 0, 0, 0, 0, 0], "Pt from the precursor alone, with no sink for its carbon": [0, 0, 0.006, 0, 0, 0, 0], "Pt from the precursor alone, if its residues can form solids, and its carbon graphite, with no barrier": [0, 0, 0.006, 0, 0, 0, 0], "C left in broken ligands by its first dose": [0.85, 9.7, 11, 11, 17, 23, 23], "at_400_°C_where_the_cycles_give_no_growth": {"left_on_each_nm2": {"Cl*": 5.1, "CH2CCHCHCHCHCC*": 2.9, "H*": 1.9}, "most_limiting_step": "cyclo[CH2CH2CHCHCH2CHCHCH]* + H* → cod*, in the dose and purge of H2. Its barrier on the bare face is 1.72 eV. Made ten times faster both ways, it raises the growth a few cycles later from 0.0007 to 0.004, the most of 17 tried that pile up no residue. Over the last 20 of 200 more cycles the mean growth is 0.0056 with that haste, and 0.0007 without."}}, "optB88-vdW": {"outcomes": {"50 to 200 °C": "no growth of PtSi", "225 to 250 °C": "no growth of PtSi, with solid C favoured", "275 °C": "no growth of PtSi", "300 to 325 °C": "no growth of PtSi, with solid C favoured", "350 to 450 °C": "no growth of PtSi", "475 to 500 °C": "no growth of PtSi, with solid C favoured", "525 to 575 °C": "self-limited growth, off the film's composition, with solid C favoured", "600 to 650 °C": "self-limited growth, off the film's composition"}, "°C": [100, 150, 200, 250, 300, 350, 400], "Pt in a cycle": [0, 0, 0, 0, 0, 0, 0], "Si in a cycle": [0, 0, 0, 0, 0, 0, -0.011], "Pt from the precursor alone, with no sink for its carbon": [0.012, 0, 0, 0.014, 0, 0, 0], "Pt from the precursor alone, if its residues can form solids, and its carbon graphite, with no barrier": [0.012, 0, 0, 0.014, 0, 0, 0], "still_changing_in_the_last_cycle": "75 °C", "where_the_film_loses_almost_only_Si,_which_can't_last": "375 to 400 °C", "C left in broken ligands by its first dose": [8.6, 10, 11, 11, 12, 19, 23], "at_400_°C_where_the_cycles_give_no_growth": {"left_on_each_nm2": {"Cl*": 4.9, "CH2CCHCHCHCHCC*": 2.9, "H*": 0.12}}}, "RPBE": {"outcomes": {"50 to 225 °C": "no growth of PtSi", "250 to 300 °C": "no growth of PtSi, with solid C favoured", "325 °C": "no growth of PtSi", "350 to 425 °C": "no growth of PtSi, with solid C favoured", "450 to 525 °C": "no growth of PtSi", "550 to 575 °C": "self-limited growth", "600 to 650 °C": "unlimited growth, off the film's composition, with solid C favoured"}, "°C": [100, 150, 200, 250, 300, 350, 400], "Pt in a cycle": [0, 0, 0, 0, 0.0055, 0, 0], "Si in a cycle": [0, 0, 0, 0, 0.0064, 0.012, 0], "Pt from the precursor alone, with no sink for its carbon": [0, 0, 0.0071, 0, 0.008, 0, 0], "Pt from the precursor alone, if its residues can form solids, and its carbon graphite, with no barrier": [0, 0, 0.0071, 0, 0.008, 0, 0], "still_changing_in_the_last_cycle": "300, 375 and 550 °C", "C left in broken ligands by its first dose": [0, 0, 0.035, 0.86, 4.3, 4.2, 4.2], "at_400_°C_where_the_cycles_give_no_growth": {"left_on_each_nm2": {"CH2CCHCHCHCHCC*": 2.5, "Cl*": 2.1, "Si*": 0.14, "H*": 0.1}, "most_limiting_step": "Pt(CH3)2(cod)* → Pt(CH3)2* + cod*, in the dose and purge of Pt(CH3)2(cod). Its barrier on the bare face is 0.67 eV. Made ten times faster both ways, it raises the growth a few cycles later from 4.3e-05 to 0.00039, the most of 23 tried that pile up no residue. Over the last 20 of 200 more cycles the mean growth is 0.00039 with that haste, and 4.5e-05 without."}}, "rev-vdW-DF2, if every adsorbate crowds every other": {"50 to 375 °C": "no growth of PtSi", "400 to 600 °C": "no growth of PtSi, with solid C favoured", "625 °C": "self-limited growth, off the film's composition, with solid C favoured", "650 °C": "self-limited growth, off the film's composition"}, "rev-vdW-DF2, if a metal atom can join or leave the film with one halogen, as at a kink": {"50 to 200 °C": "no growth of PtSi", "225 to 350 °C": "no growth of PtSi, with solid C favoured", "375 to 450 °C": "no growth of PtSi", "475 °C": "no growth of PtSi, with solid C favoured", "500 °C": "self-limited growth, with solid C favoured", "525 to 550 °C": "self-limited growth, off the film's composition, with solid C favoured", "575 to 650 °C": "self-limited growth, off the film's composition"}}, "one_simulated_cycle": {"about": "Cycle 35 of rev-vdW-DF2's simulation at 500 °C, on each nm². Only the largest amounts are given.", "doses": [{"dose": "Pt(CH3)2(cod)", "gases_given_off_less_taken_up": {"H2(g)": 3.2, "CH3(g)": 1.3, "Pt(CH3)2(cod)(g)": -0.94, "C2H4(g)": 0.31, "C2H2(g)": 0.065, "HCl(g)": 0.013}, "left_after_its_purge": {"CH2CCHCHCHCHCC*": 1.6, "CH2CCHCH*": 1.2, "Cl*": 0.94, "CHCHCC*": 0.52}, "change_in_solids": {"PtSi(s)": -2.0, "Pt2Si(s)": 0.68, "Pt6Si5(s)": 0.26}}, {"dose": "SiHCl3", "gases_given_off_less_taken_up": {"SiHCl3(g)": -2.9, "SiCl2(g)": 2.1, "H2(g)": 1.3, "HCl(g)": 0.5, "C2H2(g)": 0.11}, "left_after_its_purge": {"Cl*": 5.0, "CH2CCHCHCHCHCC*": 1.6, "CH2CCHCH*": 1.1, "CHCHCC*": 0.57}, "change_in_solids": {"PtSi(s)": 2.3, "Pt6Si5(s)": -0.16}}, {"dose": "H2", "gases_given_off_less_taken_up": {"HCl(g)": 4.1, "H2(g)": -3.2, "CH2CHCCH(g)": 1.4, "C2H2(g)": 0.8, "C2H4(g)": 0.038}, "left_after_its_purge": {"CH2CCHCH*": 1.4, "Cl*": 0.95, "CHCHCC*": 0.6, "CH2CCHCHCHCHCC*": 0.57}, "change_in_solids": {}}]}, "simulated_window_up_to_400_°C": {"rev-vdW-DF2": "none", "r²SCAN+rVV10": "none", "optB88-vdW": "none", "RPBE": "none", "agreement": "No functional has one.", "rev-vdW-DF2, if every adsorbate crowds every other": "none", "rev-vdW-DF2, if a metal atom can join or leave the film with one halogen, as at a kink": "none"}}